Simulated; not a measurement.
{"formula": "CsRu2O8", "space_group": "R-3m", "property": "plasma frequency and Fermi velocity", "method": {"name": "r²SCAN", "program": "The DFT code and BoltzTraP2 26.3.1", "known_error": "In our tests on 28 metals, its plasma frequencies missed the measured ones by 13% in the median and were mostly too high, most of all in the magnets Fe and FeSn, at 1.7 and 2.6 times the measured."}, "notes": ["BoltzTraP2 interpolated the bands from 753 irreducible k-points. The sums over the Fermi surface are at 300 K, without spin–orbit coupling. The plasma frequency is Drude's, unscreened. All electrons are taken to have one mean free path λ, which isn't calculated. Correlations that make electrons heavier are left out.", "These are the figures of the magnetic order that is given, and can change much with that order.", "The remaining notes are on the crystal's structure and ground state.", "Without a U, r²SCAN can turn an insulating oxide or halide with moments into a metal.", "r²SCAN can give a metal moments that are too large, or that the real one lacks, and can choose the wrong order."], "values": {"plasma_frequency_eV": 0.77, "rms_fermi_velocity_1e5_m_per_s": 0.8, "resistivity_times_mean_free_path_1e-16_ohm_m2": 71.4, "lowest_plasma_frequency_eV": 0.74, "highest_plasma_frequency_eV": 0.82, "resistivity_times_mean_free_path_along_best_axis_1e-16_ohm_m2": 60.1, "resistivity_times_mean_free_path_along_worst_axis_1e-16_ohm_m2": 78.8, "spin_polarisation_of_current_percent": 100}, "structure": {"cell": {"a": 5.832, "c": 20.975}, "sites": [["Cs", "3a", 0, 0, 0], ["Ru", "6c", 0, 0, 0.2302], ["O", "6c", 0, 0, 0.1488], ["O", "18h", 0.158, 0.842, 0.2585]], "relaxed_in": "r²SCAN", "starting_structure": "a calculated one from the Alexandria database"}, "ground_state": {"method": "r²SCAN", "program": "dft", "energy_above_hull_meV_per_atom": 26, "magnetic_order": "ferromagnetic"}, "notes_on_the_results": {"notes": ["The plasma frequency is 0.74 eV in the ab plane and 0.82 along c, with a root mean square of 0.77.", "The resistivity times λ is 78.8 × 10⁻¹⁶ Ω m² in the ab plane and 60.1 along c, with a harmonic mean of 71.4.", "The mean plasma frequency is 0.77 eV for the majority spin and 0.00 eV for the minority spin, which add in squares. In these sums the two spins have 0.67 and 0.00 states per eV and atom. With one relaxation time, the current's spin polarisation is 100%, in favour of the majority spin.", "The remaining notes are on the crystal's structure and ground state.", "The crystal's relaxation began in space group C2/m with 11 atoms in the primitive cell, and ended within 0.03 Å of the higher symmetry of space group R-3m.", "The ground state's Fermi level lies about 0.2 eV above a gap of about 2.6 eV, with 1 electron between them for every 11 atoms."]}, "run_times": {"this_property": ["r²SCAN single point with band energies, 5 runs (11 atoms, 576 k-points, spin-polarised): from 26 s (bands at 114 k-points) to 50 s (bands at 320 k-points) on 16 vCPUs (Intel Xeon), summing to 3.3 min.", "BoltzTraP2, band interpolation and Boltzmann transport, 3 runs (11 atoms, 6 bands): from 3 s (114 irreducible k-points) to 4 s (753 irreducible k-points) on 4 vCPUs (Intel Xeon), summing to 10 s.", "Together these used 54 vCPU-minutes."]}}